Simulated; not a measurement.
{"material": "amorphous SiO₂/largely crystalline HfO₂ with an oxide layer of 75% Ge and 25% Ta", "family": "dipole layers between amorphous silica and largely crystalline hafnia", "design": {"dopant": "Ta", "codopant": "Ge", "share": 75}, "added_cations_1e14_per_cm2": {"Ge": 5.44, "Ta": 1.81}, "method": "Learned potentials made this structure. NEP89 quenched the two films, and PET-MAD relaxed them, and then, with every mass set to 25 u, melted the middle of the stack at 5000 K, held it at 3200 K for 4.5 ps, cooled it to 1400 K in 9 ps and then to 100 K, and relaxed it. r²SCAN at 500 eV (PAW, Γ point, dipole correction) then relaxed it for up to 12 steps, towards 0.12 eV/Å. Atoms tagged 0 stayed where the potentials put them, and those tagged 2 moved as one body. The undoped stacks' and crystalline oxides' values were calculated beforehand in the DFT code, with the same PAW files. A threshold shift is the vacuum step of a blank, which is the same stack with a layer of HfO₂, less this stack's.", "check_against_measurements": "This method missed its check: for six elements, differences between mean shifts were 0.32 V off, where 0.25 was allowed and predicting no change gives 0.44. That supports a large change's direction, and not its size. The other quantities are unchecked. No measured shift was compared for Ge.", "limits": "There is no silicon channel, gate metal or fixed charge, and the layer was put at the interface by hand. The potentials have no explicit long-range electrostatics. PET-MAD's energies favour large dipoles more than r²SCAN's do, so it probably exaggerates differences between layers. The slab's free faces can set its gap. The melt's height is fixed by an assumed volume for each oxide, which the added thickness mostly repeats.", "note": "This is one small glass. Its step scatters from glass to glass by 0.6 to 1.2 V, depending on the layer, so only the mean of many is a prediction. A state's shares are as the DFT code divides it among the atoms, and another division would give other shares.", "zero_of_the_shifts": "The blank only adds HfO₂ to HfO₂, which should shift nothing, yet its vacuum step lies 0.26 ± 0.05 V from that of the stack with no layer, for an unknown cause. So the zero of these shifts is unsure by about that much, and those from the blank were mostly more negative than the measured ones. This layer's mean shift is negative from the blank and positive from the stack with no layer, so the calculation doesn't show which way it moves a threshold.", "threshold_shift_of_all_cells_V": {"mean": -0.209, "standard_error": 0.072, "cells": 126, "mean_from_the_stack_with_no_layer": 0.06}, "r2SCAN": {"vacuum_step_hafnia_less_silica_eV": -1.908, "slab_gap_eV": 3.974, "highest_filled_state_shares": {"O": 0.96, "Si": 0.0, "Hf": 0.02, "Ge": 0.01, "Ta": 0.01}, "lowest_empty_state_shares": {"O": 0.5, "Si": 0.01, "Hf": 0.12, "Ge": 0.31, "Ta": 0.06}, "threshold_shift_V": 1.361, "largest_force_left_eV_per_angstrom": 0.112, "dopants": {"Ge": {"effective_coordination_number": 4.36, "oxygen_bond_angstrom": 1.797, "share_of_its_oxygens_on_Si": 0.0, "share_of_its_oxygens_on_Hf": 0.79}, "Ta": {"effective_coordination_number": 4.72, "oxygen_bond_angstrom": 1.909, "share_of_its_oxygens_on_Si": 0.2, "share_of_its_oxygens_on_Hf": 0.5}}, "Si_O_Si_bridges": 47, "oxygens_on_one_Si": 2, "O_O_bonds": 0}, "structure_from_the_learned_potentials": {"cell_angstrom": [10.5, 10.5, 29.0], "elements": "O O Si Si O O O O O Si O O O Si Si Si O O Si O Si O O Si O Si O Si O O O O O O O Si Si O Si O Si Si Si O O O Si Si O Si O O O O Si O O Si O O O O O O Si O O O O O Si O Hf O O O O Hf Hf Hf O O O O O Hf O Hf O Hf O O O O Hf Hf O O Hf O O O Hf Hf Hf O O O O Hf O O Hf O O Hf Hf O O O O O O O O Hf O Hf O O O O Hf O O O Hf Hf O Hf O O Hf O O O Ge O O O Ge O O Ge O Ge O O O O O Ge O O O Ta O Ge Ta", "tags": "0101110001010011111010110011101101100000001000010100000110111011010100112212122211112121211122221212111212221122211211221221111211121221222112121111111111111111111111111", "positions_angstrom": [[4.548, 9.423, 6.084], [9.802, 3.466, 9.17], [1.286, 8.733, 8.693], [0.612, 2.573, 9.54], [4.401, 3.17, 10.577], [3.549, 0.737, 10.377], [8.358, 1.677, 8.254], [8.595, 7.397, 7.547], [8.01, 4.345, 7.359], [4.529, 6.525, 10.048], [7.079, 8.586, 5.594], [0.423, 1.514, 10.755], [4.397, 6.359, 8.471], [4.321, 5.8, 6.974], [5.5, 8.556, 11.823], [3.494, 0.43, 11.986], [8.817, 8.57, 9.819], [9.201, 4.503, 12.294], [9.574, 5.822, 11.422], [0.946, 1.65, 8.236], [9.357, 7.285, 8.973], [2.76, 8.645, 8.005], [5.938, 1.349, 9.487], [3.94, 3.323, 12.156], [8.089, 6.135, 5.368], [7.242, 4.876, 6.015], [5.254, 7.238, 12.761], [4.394, 1.875, 9.584], [3.909, 1.814, 12.765], [6.336, 0.711, 5.112], [4.882, 8.092, 10.373], [3.106, 5.983, 10.609], [6.229, 2.314, 7.151], [4.587, 9.788, 12.364], [2.454, 3.963, 12.215], [0.662, 1.818, 6.625], [0.393, 9.435, 6.018], [3.767, 2.085, 8.086], [6.037, 2.273, 5.554], [2.039, 2.406, 6.049], [8.977, 3.139, 7.823], [6.831, 1.205, 8.152], [0.68, 10.48, 11.259], [0.237, 0.528, 5.719], [6.647, 10.227, 7.531], [4.456, 2.57, 5.413], [3.451, 2.866, 6.668], [8.687, 8.688, 11.438], [1.895, 8.942, 5.576], [1.971, 4.887, 10.97], [9.952, 2.892, 6.54], [6.951, 3.549, 5.042], [3.434, 4.455, 6.951], [9.718, 8.455, 5.425], [8.378, 7.651, 5.96], [5.724, 5.679, 10.781], [1.696, 3.757, 9.812], [3.227, 8.516, 6.431], [9.776, 9.863, 11.853], [2.581, 6.186, 14.286], [1.937, 0.036, 12.323], [3.613, 6.975, 6.104], [7.148, 5.548, 13.159], [4.867, 4.42, 12.921], [6.135, 9.835, 6.034], [9.012, 5.97, 9.88], [0.512, 7.299, 8.869], [9.173, 7.273, 12.094], [0.296, 9.447, 7.631], [5.799, 5.492, 6.408], [5.763, 5.709, 12.426], [1.253, 9.527, 10.078], [1.51, 0.117, 22.428], [5.345, 8.872, 21.949], [1.218, 7.037, 20.382], [0.142, 0.121, 23.901], [4.23, 0.217, 20.2], [9.347, 1.867, 23.528], [1.509, 7.118, 22.427], [9.347, 8.866, 23.531], [0.647, 7.724, 18.022], [6.772, 9.945, 16.305], [3.892, 6.673, 19.504], [9.068, 5.275, 18.091], [5.39, 7.12, 23.907], [8.555, 6.502, 16.594], [8.202, 0.117, 23.957], [5.358, 5.185, 19.68], [2.622, 1.867, 22.144], [10.32, 5.599, 19.735], [5.05, 8.934, 18.225], [6.857, 3.873, 20.333], [0.142, 7.12, 23.902], [8.202, 3.618, 23.955], [4.094, 8.866, 23.532], [6.758, 7.118, 22.433], [8.532, 1.597, 19.173], [0.095, 5.373, 21.944], [0.362, 9.204, 16.55], [7.87, 1.868, 22.145], [3.908, 4.662, 16.414], [7.364, 2.209, 17.099], [8.199, 0.226, 17.554], [1.51, 3.618, 22.427], [4.355, 8.796, 20.023], [8.201, 7.117, 23.958], [5.39, 0.119, 23.906], [7.871, 5.368, 22.144], [1.615, 5.297, 18.682], [3.34, 1.977, 20.007], [7.872, 8.867, 22.145], [5.39, 3.619, 23.907], [4.094, 5.367, 23.533], [10.108, 10.232, 18.494], [1.582, 3.054, 20.223], [4.095, 1.866, 23.534], [7.939, 3.502, 18.71], [6.389, 7.167, 20.295], [0.095, 8.872, 21.945], [5.344, 5.372, 21.95], [6.169, 4.39, 17.977], [0.142, 3.619, 23.9], [2.949, 3.618, 23.955], [9.71, 0.558, 16.038], [1.771, 0.068, 16.657], [6.029, 3.361, 16.082], [4.147, 3.722, 19.906], [6.759, 0.116, 22.434], [4.57, 2.08, 15.888], [0.28, 2.678, 17.681], [1.867, 2.398, 15.641], [2.95, 0.117, 23.956], [0.455, 8.936, 19.78], [0.095, 1.872, 21.942], [2.623, 8.868, 22.141], [9.607, 3.742, 19.994], [9.346, 5.367, 23.529], [6.758, 3.618, 22.433], [5.343, 1.873, 21.949], [2.143, 3.874, 17.273], [1.273, 0.294, 20.358], [2.949, 7.117, 23.954], [0.005, 1.848, 19.67], [2.622, 5.368, 22.143], [7.102, 8.971, 11.796], [4.021, 10.074, 15.76], [0.107, 2.079, 15.967], [7.002, 7.129, 17.718], [9.623, 5.952, 14.752], [3.008, 7.311, 16.959], [0.892, 6.294, 14.901], [5.137, 7.207, 15.469], [7.488, 9.626, 19.157], [7.577, 7.905, 19.188], [8.949, 8.518, 16.684], [3.15, 1.113, 16.33], [0.778, 8.017, 15.062], [9.185, 7.433, 19.823], [1.115, 5.119, 16.177], [7.452, 5.064, 15.736], [2.488, 8.783, 19.25], [2.33, 7.027, 18.602], [7.035, 3.046, 14.339], [9.738, 3.152, 14.913], [3.045, 2.021, 17.998], [5.264, 8.905, 16.412], [0.695, 5.762, 11.385], [3.662, 6.267, 15.692], [8.375, 4.324, 14.072]]}, "structure_after_r2SCAN": {"cell_angstrom": [10.5, 10.5, 29.0], "elements": "O O Si Si O O O O O Si O O O Si Si Si O O Si O Si O O Si O Si O Si O O O O O O O Si Si O Si O Si Si Si O O O Si Si O Si O O O O Si O O Si O O O O O O Si O O O O O Si O Hf O O O O Hf Hf Hf O O O O O Hf O Hf O Hf O O O O Hf Hf O O Hf O O O Hf Hf Hf O O O O Hf O O Hf O O Hf Hf O O O O O O O O Hf O Hf O O O O Hf O O O Hf Hf O Hf O O Hf O O O Ge O O O Ge O O Ge O Ge O O O O O Ge O O O Ta O Ge Ta", "tags": "0101110001010011111010110011101101100000001000010100000110111011010100112212122211112121211122221212111212221122211211221221111211121221222112121111111111111111111111111", "positions_angstrom": [[4.548, 9.423, 6.084], [9.808, 3.467, 9.167], [1.286, 8.733, 8.693], [0.624, 2.584, 9.535], [4.408, 3.18, 10.564], [3.548, 0.752, 10.377], [8.358, 1.677, 8.254], [8.595, 7.397, 7.547], [8.01, 4.345, 7.359], [4.554, 6.541, 10.038], [7.079, 8.586, 5.594], [0.449, 1.532, 10.756], [4.397, 6.359, 8.471], [4.321, 5.8, 6.974], [5.509, 8.567, 11.805], [3.505, 0.443, 11.982], [8.822, 8.59, 9.809], [9.248, 4.569, 12.298], [9.62, 5.872, 11.406], [0.946, 1.65, 8.236], [9.358, 7.298, 8.968], [2.76, 8.645, 8.005], [5.939, 1.35, 9.487], [3.968, 3.337, 12.144], [8.089, 6.135, 5.368], [7.242, 4.876, 6.015], [5.231, 7.24, 12.719], [4.398, 1.879, 9.578], [3.922, 1.828, 12.76], [6.336, 0.711, 5.112], [4.908, 8.11, 10.348], [3.143, 5.995, 10.619], [6.229, 2.314, 7.151], [4.605, 9.804, 12.351], [2.487, 3.992, 12.218], [0.662, 1.818, 6.625], [0.393, 9.435, 6.018], [3.767, 2.085, 8.086], [6.037, 2.273, 5.554], [2.039, 2.406, 6.049], [8.977, 3.139, 7.823], [6.831, 1.205, 8.152], [0.696, 10.497, 11.253], [0.237, 0.528, 5.719], [6.647, 10.227, 7.531], [4.456, 2.57, 5.413], [3.451, 2.866, 6.668], [8.703, 8.72, 11.426], [1.895, 8.942, 5.576], [2.0, 4.905, 10.964], [9.952, 2.892, 6.54], [6.951, 3.549, 5.042], [3.434, 4.455, 6.951], [9.718, 8.455, 5.425], [8.378, 7.651, 5.96], [5.763, 5.696, 10.749], [1.705, 3.77, 9.816], [3.227, 8.516, 6.431], [9.782, 9.9, 11.843], [2.684, 6.44, 14.234], [1.951, 0.04, 12.321], [3.613, 6.975, 6.104], [7.183, 5.645, 13.125], [4.921, 4.426, 12.894], [6.135, 9.835, 6.034], [9.024, 5.988, 9.882], [0.512, 7.299, 8.869], [9.228, 7.32, 12.076], [0.296, 9.447, 7.631], [5.799, 5.492, 6.408], [5.792, 5.729, 12.39], [1.253, 9.53, 10.077], [1.632, 0.348, 22.407], [5.467, 9.103, 21.928], [1.342, 7.254, 20.362], [0.263, 0.352, 23.88], [4.336, 0.444, 20.208], [9.469, 2.098, 23.508], [1.631, 7.348, 22.406], [9.469, 9.097, 23.51], [0.792, 7.946, 17.99], [6.876, 10.169, 16.299], [4.019, 6.903, 19.479], [9.188, 5.52, 18.05], [5.512, 7.351, 23.886], [8.641, 6.737, 16.553], [8.324, 0.348, 23.936], [5.493, 5.427, 19.654], [2.744, 2.098, 22.124], [10.461, 5.828, 19.68], [5.159, 9.202, 18.208], [6.988, 4.114, 20.316], [0.264, 7.351, 23.881], [8.323, 3.849, 23.935], [4.216, 9.097, 23.511], [6.88, 7.349, 22.412], [8.674, 1.829, 19.171], [0.216, 5.604, 21.923], [0.458, 9.427, 16.534], [7.992, 2.099, 22.124], [4.039, 4.921, 16.35], [7.468, 2.427, 17.118], [8.303, 0.446, 17.554], [1.631, 3.849, 22.407], [4.473, 9.034, 20.003], [8.323, 7.348, 23.937], [5.512, 0.35, 23.885], [7.992, 5.6, 22.123], [1.763, 5.525, 18.622], [3.474, 2.218, 20.005], [7.994, 9.098, 22.124], [5.512, 3.85, 23.886], [4.216, 5.598, 23.512], [10.211, 10.434, 18.486], [1.712, 3.296, 20.212], [4.217, 2.097, 23.513], [8.069, 3.73, 18.7], [6.528, 7.393, 20.277], [0.217, 9.103, 21.924], [5.466, 5.603, 21.929], [6.289, 4.616, 17.963], [0.263, 3.85, 23.879], [3.071, 3.849, 23.935], [9.829, 0.775, 16.04], [1.898, 0.248, 16.7], [6.137, 3.569, 16.092], [4.276, 3.964, 19.871], [6.881, 0.348, 22.413], [4.657, 2.32, 15.944], [0.404, 2.918, 17.668], [1.979, 2.579, 15.631], [3.072, 0.348, 23.935], [0.591, 9.166, 19.758], [0.216, 2.103, 21.922], [2.745, 9.099, 22.12], [9.738, 3.981, 19.968], [9.468, 5.598, 23.509], [6.88, 3.849, 22.412], [5.465, 2.104, 21.928], [2.309, 4.104, 17.224], [1.397, 0.524, 20.34], [3.071, 7.348, 23.934], [0.141, 2.086, 19.643], [2.744, 5.599, 22.122], [7.115, 8.966, 11.797], [4.136, 10.314, 15.722], [0.216, 2.3, 15.973], [7.094, 7.346, 17.694], [9.729, 6.148, 14.713], [3.189, 7.544, 16.928], [0.994, 6.493, 14.863], [5.271, 7.466, 15.396], [7.588, 9.853, 19.154], [7.704, 8.13, 19.154], [9.044, 8.747, 16.702], [3.247, 1.316, 16.346], [0.864, 8.207, 15.075], [9.313, 7.659, 19.785], [1.259, 5.305, 16.115], [7.534, 5.292, 15.71], [2.613, 9.007, 19.237], [2.471, 7.263, 18.558], [7.134, 3.204, 14.37], [9.827, 3.368, 14.948], [3.138, 2.23, 18.009], [5.366, 9.139, 16.393], [0.737, 5.801, 11.372], [3.797, 6.526, 15.615], [8.454, 4.489, 14.077]]}, "run_times": ["melt and quench of 2 cells with the learned potential PET-MAD, 64 runs (169 atoms): 2,138 to 6,758 s each on 4 vCPUs (AMD EPYC, Intel Xeon).", "r²SCAN relaxation, 127 runs (169 atoms): 109 to 902 s each on 16 vCPUs (AMD EPYC, Intel Xeon).", "HSE06 single point, 4 runs (169 atoms): 449 to 876 s each on 16 vCPUs (AMD EPYC, Intel Xeon)."]}